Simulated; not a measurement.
{"formula": "Sc3Pd4In4", "space_group": "Immm", "property": "optical response and colour of a metal", "method": {"name": "r²SCAN", "program": "dft", "known_error": "In our tests on 21 metals, its reflectance near 633 nm missed the measured one by 4 percentage points in the median, but by 19 to 28 in copper, TiN and AuAl₂, and in an earlier test by 38 in VN."}, "notes": ["The spectrum is that of independent particles, without local fields or spin–orbit coupling. The free electrons' damping isn't calculated, but taken as 0.1 eV. The transitions between bands are smeared by 0.1 eV, and their lifetimes, which would smooth peaks and dips, are left out.", "A reflectance is a flat surface's at normal incidence, and the colour is that of its mirror reflection in daylight. They and ε are means over polarisations. The film is free-standing and has that mean ε, and the sunlight is AM1.5G. The sphere is far smaller than the wavelength, and a value for a range is a mean over photon energy. The dip is the lowest clear local minimum from 390 to 750 nm, and its place is only rough.", "The lowest plasmon is taken as the first energy at which ε₁ rises through zero with an ε₂ under 2, or under 5 if that zero is sharp. The strongest peak of energy loss can lie far higher. Over 8 eV ε₁ often grazes zero, so the plasmon can be many eV wide, and another zero could have counted. Its energy hasn't been tested against measurement."], "caution": "The crystal's structure or ground state is in some doubt; see the notes after the results.", "structure": {"cell": {"a": 3.387, "b": 7.871, "c": 16.245}, "sites": [["Sc", "2a", 0, 0, 0], ["Sc", "4j", 0.5, 0, 0.3982], ["Pd", "4h", 0, 0.1946, 0.5], ["Pd", "4i", 0, 0, 0.2551], ["In", "8l", 0, 0.3082, 0.3397]], "relaxed_in": "r²SCAN", "starting_structure": "a guess, made by putting other elements into a known structure and scaling its cell"}, "values": {"unscreened_plasma_energy_of_free_electrons_eV": 3.57, "least_unscreened_plasma_energy_over_polarisations_eV": 2.73, "polarisation_of_plasmon_and_onset": "along a", "lowest_plasmon_eV": 11.48, "interband_onset_eV": null, "reflectance_percent": {"450 nm": 45, "550 nm": 54, "633 nm": 60, "650 nm": 61}, "permittivity_at_633_nm": {"ε1": -7.0, "ε2": 16}, "dip_in_reflectance": {"wavelength_nm": 450, "reflectance_percent": 45}, "interband_ε2": {"0.5 eV": 72, "0.75 eV": 78, "1 eV": 56, "1.25 eV": 36, "1.5 eV": 23, "2 eV": 15, "3 eV": 12, "5 eV": 7.2}, "plasmonic_quality_−ε1/ε2_at_633_nm": 0.44, "colour_CIELAB": {"L*": 79, "a*": 2, "b*": 9, "C*": 9}, "sunlight_absorbed_by_an_opaque_piece_percent": 37, "daylight_through_a_10_nm_film_percent": 32, "width_of_hyperbolic_range_eV": 0.0, "absorption_of_a_small_sphere_in_water_um2_per_um3": {"400 to 700 nm": 20, "700 to 1350 nm": 4.3}, "mean_interband_ε2_from_800_to_2500_nm": 53}, "ground_state": {"method": "r²SCAN", "program": "dft", "energy_above_hull_meV_per_atom": 96, "magnetic_order": "none"}, "notes_on_the_results": {"notes": ["The free electrons' plasma energy is 3.57 eV (4.5 along a, 2.7 along b and 3.3 along c). The plasmon is given for light polarised along a, where the crystal conducts best. That polarisation's ε₁ first rises through zero at 2.86 eV, but with an ε₂ of 9.0 that is too damped to count as a plasmon. The lowest zero that is sharp, or has little loss, is the plasmon at 11.48 eV.", "For light polarised along a, the ε₂ of the transitions between bands is already over 1 at 0.3 eV, the lowest energy that is looked at, so no onset is given. A clear window, in which it stays under 1 just above the plasmon, is looked for only where the plasmon lies under 5 eV.", "At 633 nm, depending on the polarisation, it reflects 61% along a, 58% along b and 62% along c, a contrast of 5 points by the unrounded values.", "The absorption of a small sphere of it in water has no strong, clear peak between 0.5 and 5 eV, but rises to 74 μm² per μm³ by 5 eV. The sphere's plasmon needs ε₁ near −3.5 and a small ε₂.", "From 2.61 eV to 3.81 eV, ε₁ is negative for one polarisation and positive for another, and that is the widest of several such stretches. But to count as hyperbolic it has to be larger in size than ε₂ in both, and no such range is 0.05 eV wide. Within that stretch it comes nearest at 2.80 eV, where ε is −0.29 + 8.9i along a, 2.0 + 15i along b and −1.8 + 12i along c.", "The remaining notes are on the crystal's structure and ground state.", "The crystal's relaxation moved far from the starting structure."]}, "run_times": {"this_property": ["r²SCAN single point with independent-particle optics (11 atoms, 320 k-points, 160-point k-mesh for the optics, 180 bands, k·p interpolation between the k-points): 2.7 min on 4 vCPUs (AMD EPYC)."]}}